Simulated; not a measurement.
{"subject": "Segregation of Mo in place of Si to the (211) twin boundary of WSi2 (C11b)", "series": ["Guests in place of Si at the (211) twin boundary of WSi2 (C11b), in which the guest changes", "Mo in place of Si at the grain boundaries of WSi2 (C11b), in which the boundary changes"], "method": "Plane-wave PAW r²SCAN, at a cutoff of 450 eV, with no spin–orbit coupling, zero-point energy or entropy. The periodic cell has 162 sites and one guest for every 0.85 nm² of the boundary, 8.4 Å from its images. Its size is fixed, and its second boundary, whose atoms are held, is 12.9 Å away. The learned potential PET-MAD proposed forms at the boundary from 47 starts. r²SCAN relaxed 4 of those forms, mostly the likeliest to be lowest. The perfect crystal, in a cell of 81 sites, was searched likewise. Throughout, the perfect crystal included, the guest replaces one Si atom. It may prefer another sort of site, which isn't compared here. A guest beside a vacancy wasn't tried, and a large one may lie lower there. Relaxations ran to 0.015 eV/Å, looser than the program's default, on 4 k-points with a Gaussian smearing of 0.25 eV. Each energy is a single point on 27 k-points, at a smearing of 0.15 eV, with a search for lower electronic states, extrapolated to no smearing. In those the program solves a few k-points and interpolates to the rest, which isn't its default, and the search's trials take a coarser mesh. The other cells' meshes are about as dense. The other methods are such single points on r²SCAN's lowest structures, scaled to their own volume of WSi2: PBEsol (330 eV, lengths × 0.9988) and RPBE (330 eV, lengths × 1.011). Neighbours are an element's atoms up to 1.25 times as far as its nearest. A segregation energy is a form's energy less that of the guest's lowest form in the perfect crystal, so a negative one means that the boundary binds it. The perfect crystal's lowest form was also relaxed in r²SCAN in a cell of 432 sites. That changes its lowest energy by -0.06 eV in r²SCAN, -0.03 eV in PBEsol and -0.03 eV in RPBE, and the segregation energies count from there. Whether the guest would dissolve or precipitate isn't tested.", "known_errors": "In our tests on 6 cases in conducting compounds, twice the area moved the lowest segregation energy by 0.03 eV on average (3% of the mean size, and at most 0.05 eV), and the change in the work of separation by 0.02 eV on average (2% of the mean size, and at most 0.03 eV). Harder searches on other potentials found a form over 0.05 eV lower, in the bulk or at the boundary, in 1 of 20 random cases, and on the faces in 1 of 20. The wider cells were of NiAl, RuAl and TiN, the searches were in those, ZrN and TaN, and neither had a silicide or an antisite. In MoSi2 and WSi2 a defect's energy can converge slowly with the cell's size. So a weak binding's sign may differ at a lower coverage. ", "lab_check": "Too few measurements could be compared to pass or fail our segregation energies in conducting compounds. Against the only one, a loosely measured free energy in NiAl, r²SCAN bound the guest too strongly, by 438% of the measured size.", "clean_boundary": {"method": "r²SCAN", "crystal": "C11b", "disorientation_deg": 42.16, "energy_J_m2": 1.596, "excess_volume_A": 0.22, "work_of_separation_J_m2": 3.33, "roomiest_hole_radius_A": 2.23, "roomiest_hole_radius_in_the_bulk_A": 1.74, "repeat_in_coincidence_cells": 1, "found_by": "A search of 1,173 trials on interatomic potentials, ranked by the learned PET-MAD, varied the grains' slide, the boundary's number of atoms and its repeat, at the crystal's composition. r²SCAN relaxed the lowest candidates, and this is the lowest of those that ended soundly, or the simplest that ties with it."}, "in_the_perfect_crystal": [{"form": "in place of Si", "r²SCAN": {"site_without_the_guest": {"neighbours": "9 Si at a mean 2.88 Å and 5 W at a mean 2.61 Å", "Voronoi_volume_A3": 13.4}, "guest_to_neighbours_A": {"W": [2.58, 2.68, 2.68, 2.68, 2.68], "Si": [2.64, 2.64, 2.64, 2.64, 2.64, 3.19, 3.19, 3.19, 3.19]}, "guest_Voronoi_volume_A3": 13.9, "largest_move_of_the_host_A": 0.04, "guest_Bader_charge_e": 0.43, "guest_Hirshfeld_moment_muB": 0.88}, "PBEsol": {"guest_Hirshfeld_moment_muB": 0.59}, "RPBE": {"guest_Hirshfeld_moment_muB": 0.72}}], "at_the_boundary": [{"form": "in place of Si, on the plane (the roomiest site)", "such_places_per_nm2": 3.51, "r²SCAN": {"site_without_the_guest": {"neighbours": "7 Si at a mean 2.82 Å and 6 W at a mean 2.87 Å", "Voronoi_volume_A3": 15.3}, "guest_to_neighbours_A": {"Si": [2.61, 2.67, 2.67, 2.73, 2.73, 3.16, 3.16], "W": [2.66, 2.66, 2.68, 2.79, 3.18, 3.18]}, "guest_Voronoi_volume_A3": 15.4, "largest_move_of_the_host_A": 0.05, "guest_Bader_charge_e": 0.44, "guest_Hirshfeld_moment_muB": 0.0, "segregation_energy_eV": -3.26}, "PBEsol": {"guest_Hirshfeld_moment_muB": 0.0}, "RPBE": {"guest_Hirshfeld_moment_muB": 0.0}}, {"form": "in place of Si, 0.7 Å from the plane", "such_places_per_nm2": 7.02, "r²SCAN": {"site_without_the_guest": {"neighbours": "5 Si at a mean 2.59 Å and 4 W at a mean 2.59 Å", "Voronoi_volume_A3": 13.9}, "guest_off_that_site_A": 0.61, "guest_to_neighbours_A": {"Si": [2.25, 2.59, 2.62, 2.68], "W": [2.61, 2.68, 2.87, 2.97, 3.24]}, "guest_Voronoi_volume_A3": 14.9, "largest_move_of_the_host_A": 0.27, "guest_Bader_charge_e": 0.05, "guest_Hirshfeld_moment_muB": 0.0, "segregation_energy_eV": -1.89}}, {"form": "in place of Si, on the plane (the tightest site)", "such_places_per_nm2": 3.51, "r²SCAN": {"site_without_the_guest": {"neighbours": "5 Si at a mean 2.59 Å and 4 W at a mean 2.48 Å", "Voronoi_volume_A3": 13.2}, "guest_off_that_site_A": 0.56, "guest_to_neighbours_A": {"Si": [2.33, 2.55, 2.55, 2.62, 2.62], "W": [2.49, 2.49, 2.87, 2.87]}, "guest_Voronoi_volume_A3": 14.0, "largest_move_of_the_host_A": 0.35, "guest_Bader_charge_e": 0.09, "guest_Hirshfeld_moment_muB": 0.0, "segregation_energy_eV": -1.85}}, {"form": "in place of Si, 1.9 Å from the plane", "such_places_per_nm2": 7.02, "r²SCAN": {"site_without_the_guest": {"neighbours": "8 Si at a mean 2.84 Å and 5 W at a mean 2.64 Å", "Voronoi_volume_A3": 13.9}, "guest_off_that_site_A": 0.76, "guest_to_neighbours_A": {"Si": [2.48, 2.56, 2.64, 2.66, 2.66, 2.89], "W": [2.53, 2.62, 2.81, 3.0]}, "guest_Voronoi_volume_A3": 14.8, "largest_move_of_the_host_A": 0.32, "guest_Bader_charge_e": 0.36, "guest_Hirshfeld_moment_muB": 0.0, "segregation_energy_eV": -1.55}}], "lowest_form": {"segregation_energy_eV": {"r²SCAN": -3.26, "PBEsol": -3.23, "RPBE": -3.05}, "agreement": "The methods agree on the sign. In r²SCAN, PBEsol and RPBE the boundary binds the guest. They span 0.21 eV, or 6% of the largest."}, "cohesion": {"method": "The cell is parted at the weakest cut that was found for the clean boundary (others may be as weak) by 13 Å of vacuum, with a dipole correction, and relaxed. The change in the work of separation is the guest's energy on the faces less that in its lowest form at the boundary (Rice and Wang's measure), so a positive one strengthens it and a negative one embrittles it. This is ideal brittle parting, with no plasticity, and it matters only as far as the guest gathers there. r²SCAN relaxed 3 of the potential's forms on the faces.", "lab_check": "Too few measurements could be compared to pass or fail our changes to cohesion in conducting compounds. r²SCAN had the right sign for 0 of 2 guests that mechanical tests find to strengthen NiAl's boundaries, or for 2 of 2 with the guest left where the cut finds it. No other compound was checked.", "with_the_guest_in_its_lowest_form_on_or_just_under_either_face": {"form": "in place of Si, 0.8 Å beneath the outermost plane of a face that ends in Si, though open to the vacuum", "r²SCAN": {"site_without_the_guest": {"neighbours": "4 Si at a mean 2.59 Å and 4 W at a mean 2.61 Å"}, "guest_off_that_site_A": 0.65, "guest_to_neighbours_A": {"Si": [2.63, 2.64, 2.68, 2.73, 3.1], "W": [2.65, 2.67, 2.71, 3.18]}, "largest_move_of_the_host_A": 0.24, "guest_Bader_charge_e": 0.42, "guest_Hirshfeld_moment_muB": 0.0, "change_in_work_function_eV": 0.09, "segregation_energy_eV": -3.09}, "PBEsol": {"guest_Hirshfeld_moment_muB": 0.0}, "RPBE": {"guest_Hirshfeld_moment_muB": 0.0}, "change_in_work_of_separation_eV_per_guest": {"r²SCAN": 0.17, "PBEsol": 0.15, "RPBE": 0.14}, "at_this_coverage": {"r²SCAN": {"J_m2": 0.03, "percent_of_the_clean_work": 1.0}}, "agreement": "The methods agree on the sign. In r²SCAN, PBEsol and RPBE it raises the work of separation of the boundary. They span 0.03 eV, or 18% of the largest."}, "with_the_guest_left_where_that_cut_finds_it": {"form": "in place of Si, 0.6 Å beneath the outermost plane of a face that ends in Si, though open to the vacuum", "r²SCAN": {"site_without_the_guest": {"neighbours": "4 Si at a mean 2.55 Å and 4 W at a mean 2.62 Å"}, "guest_off_that_site_A": 0.31, "guest_to_neighbours_A": {"Si": [2.53, 2.56, 2.62, 2.81], "W": [2.61, 2.61, 2.69, 2.86]}, "largest_move_of_the_host_A": 0.13, "guest_Bader_charge_e": 0.36, "guest_Hirshfeld_moment_muB": 0.0, "change_in_work_function_eV": 0.11, "segregation_energy_eV": -2.67}, "PBEsol": {"guest_Hirshfeld_moment_muB": 0.0}, "RPBE": {"guest_Hirshfeld_moment_muB": 0.0}, "change_in_work_of_separation_eV_per_guest": {"r²SCAN": 0.59, "PBEsol": 0.52, "RPBE": 0.51}, "at_this_coverage": {"r²SCAN": {"J_m2": 0.11, "percent_of_the_clean_work": 3.3}}, "agreement": "The methods agree on the sign. In r²SCAN, PBEsol and RPBE it raises the work of this parting, which isn't the easiest. They span 0.08 eV, or 14% of the largest."}}, "structure": {"about": "The lowest form at the boundary, relaxed in r²SCAN, in Å, from the guest outwards. The boundary is normal to z.", "cell": [[9.336, 3.967, 0.0], [-2.873, 7.935, 0.0], [0.0, 0.0, 25.862]], "atoms": "Mo 0.00 0.00 0.00; Si 2.23 -1.35 0.00; W -1.91 0.98 -1.57; W -1.91 0.98 1.57; Si 0.31 2.36 -1.22; Si 0.31 2.36 1.22; W 2.42 1.16 0.00; Si -1.83 -1.60 -1.25; Si -1.83 -1.60 1.25; W 0.21 -2.78 0.00; Si 0.98 -1.81 -2.40; Si 0.98 -1.81 2.40; W 1.03 0.71 -2.92; W 1.02 0.71 2.92; Si -1.12 -0.67 -3.45; Si -1.12 -0.67 3.45; Si 3.19 -0.41 2.00; Si 3.19 -0.41 -2.00; Si -2.86 2.67 0.00; Si 2.13 3.89 0.00; Si -1.14 1.88 -3.88; Si -1.14 1.88 3.88; Si -1.87 3.57 -2.01; Si -1.87 3.57 2.01; Si -4.03 -0.39 -2.01; Si -4.03 -0.39 2.01; Si 3.14 2.14 2.45; Si 3.15 2.14 -2.45; W -1.12 -3.23 -2.97; W -1.12 -3.23 2.97; Si -2.19 -4.01 0.00; W 3.15 -3.02 1.57; W 3.16 -3.02 -1.57; Si 1.04 3.30 -3.44; Si 1.04 3.30 3.44; W -4.80 1.17 0.00; Si 4.37 2.66 0.00; Si -4.07 2.15 -2.46; Si -4.07 2.15 2.46; Si 1.74 -0.94 -4.83; Si 1.74 -0.94 4.83; W -4.00 -2.98 -1.58; W -4.00 -2.98 1.58; W -3.29 0.48 -4.34; W -3.29 0.48 4.34; Si -3.30 -2.09 -3.88; Si -3.30 -2.09 3.88; Si 5.34 -1.60 1.19; Si 5.34 -1.60 -1.19; W -0.41 0.22 -5.76; W -0.41 0.22 5.76; Si 1.74 1.61 -5.29; Si -0.41 -2.36 -5.27; Si 1.74 1.61 5.29; Si -0.41 -2.36 5.27; W 3.89 0.48 4.34; W 3.89 0.48 -4.34; W 1.74 -3.50 4.35; W 1.75 -3.50 -4.35; Si 3.88 -2.10 3.86; Si 3.88 -2.10 -3.86; W 3.17 4.70 2.96; W 3.17 4.70 -2.96; Si -3.28 3.03 -4.84; Si -3.28 3.03 4.84; Si -3.27 -4.63 -3.42; Si -3.27 -4.63 3.42; Si -0.41 2.79 -6.24; Si -0.41 2.79 6.24; Si -2.57 -1.19 -6.24; Si -2.57 -1.19 6.24; Si 3.90 3.03 4.84; Si 3.90 3.03 -4.84; Si -2.57 1.35 -6.70; Si -2.57 1.35 6.70; W 1.74 4.18 -5.77; W 1.74 4.18 5.77; W -2.57 -3.75 -5.77; W -2.57 -3.75 5.77; W 2.46 -0.05 -7.16; W 2.46 -0.05 7.16; Si 2.46 -2.62 -6.70; Si 2.45 -2.62 6.70; Si -5.45 1.61 -5.27; Si -5.45 1.61 5.27; Si 0.31 -1.44 -7.67; Si 0.31 -1.44 7.67; Si 4.61 -1.19 -6.24; Si 4.61 -1.19 6.24; Si 0.30 1.10 -8.10; Si 0.30 1.10 8.10; W 0.30 -4.01 -7.17; W 0.30 -4.01 7.17; Si 4.61 1.35 -6.70; Si 4.61 1.35 6.70; Si 2.47 2.52 -7.67; Si 2.47 2.52 7.67; W -4.72 -0.05 -7.16; W -4.72 -0.05 7.16; Si -1.86 -2.87 -8.09; Si -1.86 -2.87 8.09; W -1.85 -0.31 -8.59; W -1.85 -0.31 8.59; W 0.30 3.65 -8.59; W 0.30 3.65 8.59; Si -4.72 2.52 -7.66; Si -4.72 2.52 7.67; Si -1.84 2.26 -9.07; Si -1.84 2.26 9.07; Si 3.18 -1.71 -9.07; Si 3.18 -1.71 9.07; Si 2.45 5.07 -8.09; Si 2.45 5.07 8.09; W 1.01 -0.57 -9.97; W 1.01 -0.57 9.97; Si 3.15 0.82 -9.51; Si 3.15 0.82 9.51; Si -4.00 -1.71 -9.07; Si -4.00 -1.71 9.07; Si 1.00 -3.14 -9.51; Si 1.00 -3.14 9.51; W 5.33 -0.31 -8.59; W 5.33 -0.31 8.59; Si -4.03 0.83 -9.51; Si -4.03 0.83 9.51; Si 1.06 1.99 -10.49; Si 1.06 1.99 10.49; Si -1.10 -1.98 -10.49; Si -1.10 -1.98 10.49; W 3.17 3.40 -9.97; W 3.17 3.40 9.97; Si -1.12 0.56 -10.94; Si -1.12 0.56 10.94; W -1.14 -4.54 -9.97; W -1.14 -4.54 9.97; W -1.12 3.16 -11.36; W -1.12 3.16 11.36; W -3.27 -0.80 -11.36; W -3.27 -0.80 11.36; Si 1.04 4.53 -10.94; Si 1.04 4.53 10.94; Si -3.27 -3.40 -10.94; Si -3.27 -3.40 10.94; W 3.91 -0.80 -11.36; W 3.91 -0.80 11.36; Si 1.73 -2.19 -11.72; Si 1.73 -2.19 11.72; Si 6.08 -1.98 -10.49; Si 6.09 -1.98 10.49; Si -3.30 1.77 -11.72; Si -3.30 1.77 11.72; Si 3.88 1.77 -11.72; Si 3.88 1.77 11.72; W -0.33 -1.00 -12.93; Si -0.15 1.50 -12.93; Si 2.08 0.23 -12.93; Si -2.31 -2.47 -12.93; W 1.82 2.97 -12.93; Si -0.08 -3.74 -12.93; Si -5.10 0.23 -12.93; Si 4.87 -2.47 -12.93; W -2.48 -4.97 -12.93"}, "run_times": ["relaxations with the learned potential PET-MAD, which propose the guest's sites, 3 runs (81 to 162 atoms): 36 to 226 s each on 16 vCPUs (Intel Xeon).", "r²SCAN relaxation, 15 runs (81 to 162 atoms): 51 to 952 s each on 8 vCPUs (AMD EPYC, AMD EPYC 9755, Intel Xeon).", "r²SCAN single point, with a search for lower electronic states, in the DFT code, 3 runs (81 atoms): 245 to 507 s each on 8 vCPUs (AMD EPYC, Intel Xeon).", "r²SCAN single point, with a search for lower electronic states, in the DFT code, 9 runs (81 to 162 atoms): 154 to 2,394 s each on 16 vCPUs (AMD EPYC, AMD EPYC 9755, Intel Xeon, Intel Xeon 6975P-C).", "PBEsol stresses of the perfect crystal, for its lattice, in the DFT code (3 atoms): 22 s on 16 vCPUs (AMD EPYC).", "PBEsol single point, with a search for lower electronic states, in the DFT code, 4 runs (81 atoms): 87 to 205 s each on 8 vCPUs (AMD EPYC, Intel Xeon).", "RPBE stresses of the perfect crystal, for its lattice, in the DFT code (3 atoms): 25 s on 16 vCPUs (AMD EPYC).", "RPBE single point, with a search for lower electronic states, in the DFT code, 4 runs (81 atoms): 119 to 193 s each on 8 vCPUs (AMD EPYC, Intel Xeon).", "PBEsol single point, with a search for lower electronic states, in the DFT code, 2 runs (162 atoms): 249 to 252 s each on 16 vCPUs (AMD EPYC, Intel Xeon).", "RPBE single point, with a search for lower electronic states, in the DFT code, 2 runs (162 atoms): 262 to 326 s each on 16 vCPUs (AMD EPYC, AMD EPYC 9755).", "PBEsol single point, with a search for lower electronic states, in the DFT code, 5 runs (162 to 432 atoms): 21 to 38 s each on one H100.", "RPBE single point, with a search for lower electronic states, in the DFT code, 5 runs (162 to 432 atoms): 24 to 52 s each on one H100.", "r²SCAN single point, with a search for lower electronic states, in the DFT code, 3 runs (81 to 432 atoms): 23 to 64 s each on one H100.", "r²SCAN relaxation (432 atoms): 34 s on one H100."]}